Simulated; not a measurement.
{"formula": "C8H7KO2Se", "space_group": "P2_1/c", "property": "electric field gradients and quadrupole couplings", "method": {"name": "r²SCAN+rVV10", "program": "dft", "known_error": "In our tests on 74 crystals, 83 quadrupole couplings of various elements lay typically 10% from the measured ones, and within 25% four times in five, though small ones can be far off."}, "notes": ["The gradients are for atoms at rest. Vzz is the tensor's principal value of largest size. A coupling is the size of eQVzz/h, for the isotope's tabulated quadrupole moment Q (Stone, IAEA, INDC(NDS)-0833, 2021). A site's number counts its element's sites in the structure's order.", "Our tests had no ²H. Where water or a CH₃, NH₃ or NH₄ group turns, a measured coupling is an average, and can be far smaller.", "The remaining notes are on the crystal's structure and ground state.", "The gap in r²SCAN+rVV10 is typically 20 to 30% too narrow, by our tests."], "structure": {"cell": {"a": 15.015, "b": 6.972, "c": 8.417, "beta": 100.48}, "sites": [["K", "4e", 0.0632, 0.1215, 0.313], ["H", "4e", 0.2427, 0.1272, 0.1721], ["H", "4e", 0.2654, 0.654, 0.4137], ["H", "4e", 0.3385, 0.2223, 0.3059], ["H", "4e", 0.3347, 0.5266, 0.7492], ["H", "4e", 0.431, 0.0773, 0.4933], ["H", "4e", 0.4337, 0.6266, 0.4749], ["H", "4e", 0.5154, 0.5097, 0.262], ["C", "4e", 0.1531, 0.5793, 0.1327], ["C", "4e", 0.2544, 0.5628, 0.1693], ["C", "4e", 0.2952, 0.0971, 0.2761], ["C", "4e", 0.3009, 0.0046, 0.55], ["C", "4e", 0.3027, 0.6061, 0.3221], ["C", "4e", 0.3948, 0.0236, 0.584], ["C", "4e", 0.3967, 0.5887, 0.3562], ["C", "4e", 0.4423, 0.5244, 0.2369], ["O", "4e", 0.1065, 0.0584, 0.6611], ["O", "4e", 0.2489, 0.0514, 0.4055], ["Se", "4e", 0.1055, 0.6902, 0.5367]], "relaxed_in": "r²SCAN+rVV10", "starting_structure": "a measured one from the Crystallography Open Database"}, "values": {"sites": {"K": {"Vzz_1e21_V_per_m2": 1.19, "asymmetry": 0.58, "Vzz_axis": "at 82° to its shortest bond (to O)", "isotope": "39K", "quadrupole_coupling_size_MHz": 1.74, "highest_NQR_line_MHz": 0.917}, "H1": {"Vzz_1e21_V_per_m2": 2.77, "asymmetry": 0.12, "isotope": "2H", "quadrupole_coupling_size_MHz": 0.191, "highest_NQR_line_MHz": 0.149}, "H2": {"Vzz_1e21_V_per_m2": 2.75, "asymmetry": 0.06, "isotope": "2H", "quadrupole_coupling_size_MHz": 0.19, "highest_NQR_line_MHz": 0.145}, "H3": {"Vzz_1e21_V_per_m2": 2.69, "asymmetry": 0.08, "isotope": "2H", "quadrupole_coupling_size_MHz": 0.186, "highest_NQR_line_MHz": 0.143}, "H4": {"Vzz_1e21_V_per_m2": 2.69, "asymmetry": 0.09, "isotope": "2H", "quadrupole_coupling_size_MHz": 0.186, "highest_NQR_line_MHz": 0.143}, "H5": {"Vzz_1e21_V_per_m2": 2.93, "asymmetry": 0.09, "isotope": "2H", "quadrupole_coupling_size_MHz": 0.202, "highest_NQR_line_MHz": 0.156}, "H6": {"Vzz_1e21_V_per_m2": 2.9, "asymmetry": 0.07, "isotope": "2H", "quadrupole_coupling_size_MHz": 0.201, "highest_NQR_line_MHz": 0.154}, "H7": {"Vzz_1e21_V_per_m2": 2.91, "asymmetry": 0.07, "isotope": "2H", "quadrupole_coupling_size_MHz": 0.201, "highest_NQR_line_MHz": 0.154}, "C1": {"Vzz_1e21_V_per_m2": 4.1, "asymmetry": 0.18}, "C2": {"Vzz_1e21_V_per_m2": 1.72, "asymmetry": 0.67}, "C3": {"Vzz_1e21_V_per_m2": 4.81, "asymmetry": 0.07}, "C4": {"Vzz_1e21_V_per_m2": -3.24, "asymmetry": 0.28}, "C5": {"Vzz_1e21_V_per_m2": 3.01, "asymmetry": 0.25}, "C6": {"Vzz_1e21_V_per_m2": 1.91, "asymmetry": 0.28}, "C7": {"Vzz_1e21_V_per_m2": 2.44, "asymmetry": 0.16}, "C8": {"Vzz_1e21_V_per_m2": 2.86, "asymmetry": 0.19}, "O1": {"Vzz_1e21_V_per_m2": -15.0, "asymmetry": 0.06, "isotope": "17O", "quadrupole_coupling_size_MHz": 9.29, "highest_NQR_line_MHz": 2.79}, "O2": {"Vzz_1e21_V_per_m2": 17.1, "asymmetry": 0.75, "isotope": "17O", "quadrupole_coupling_size_MHz": 10.6, "highest_NQR_line_MHz": 2.93}, "Se": {"Vzz_1e21_V_per_m2": 41.5, "asymmetry": 0.7}}}, "ground_state": {"method": "r²SCAN+rVV10", "program": "dft", "energy_above_hull_meV_per_atom": 214, "magnetic_order": "none"}, "run_times": {"this_property": ["r²SCAN+rVV10 single point with electric field gradients (76 atoms, 48 k-points): 32 s on 16 vCPUs (AMD EPYC)."]}}